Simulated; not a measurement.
{"formula": "LaCuTeS", "space_group": "P2_1/c", "property": "surface energy and band edges", "of": {"face": "(0 1 1)", "termination": "Cu, with Te at 0.31 Å beneath it as cut"}, "method": {"name": "r²SCAN on a slab, with HSE06 for the band edges that are marked so", "program": "dft", "known_error": "In our tests on ten faces, ionisation energies were on average 0.4 eV off in HSE06 and 0.8 in r²SCAN, and up to 1.1 and 1.7 too low (MgO), and seven faces' affinities 0.3 and 0.4 eV off on average, and up to 0.9 and 1.2; the surface energy is untested."}, "notes": ["Those differ slightly, which adds to the error of any difference between the runs, and can by itself fail a check.", "The slab is bare and stoichiometric. A learned potential (PET-OMat) chose its cut and starting positions, from which r²SCAN relaxed it, with its middle held. A reconstruction may have been missed.", "The remaining notes are on the crystal's structure and ground state.", "r²SCAN puts Cu's and Ag's filled d levels too high, so such a compound's gap is typically 0.6 to 1.1 eV too narrow, and can close.", "With spin–orbit coupling a gap in r²SCAN is usually too narrow, so it needn't be nearer the real one than the gap without."], "caution": "Some of these results are doubtful; see the notes after them.", "structure": {"cell": {"a": 6.514, "b": 7.792, "c": 7.512, "beta": 94.69}, "sites": [["La", "4e", 0.1428, 0.0292, 0.2765], ["Cu", "4e", 0.4289, 0.6541, 0.4564], ["Te", "4e", 0.3805, 0.1088, 0.7228], ["S", "4e", 0.0948, 0.7277, 0.4999]], "relaxed_in": "r²SCAN", "starting_structure": "a measured one from the Crystallography Open Database", "slab": {"atoms": 48, "thickness_A": 16.2, "surface_cell": {"a": 6.51, "b": 10.82, "gamma": 93.3}}}, "values": {"surface_energy_J_per_m2": 0.57, "ionisation_energy_eV": 4.39, "electron_affinity_eV": 3.7, "ionisation_energy_hse06_eV": 4.72, "electron_affinity_hse06_eV": 3.66, "gap_at_face_eV": 0.68, "tensile_surface_stress_averaged_over_directions_N_per_m": 0.7, "outer_atoms_move_out_from_slab_middle_A": {"Cu": -1.27}}, "ground_state": {"method": "r²SCAN", "program": "dft", "energy_above_hull_meV_per_atom": 0, "magnetic_order": "none"}, "notes_on_the_results": {"notes": ["Relaxing moves Cu atoms by up to 1.3 Å, so the values are of a face that has rearranged, and may no longer end as it was cut.", "The cut breaks 5.7 Cu–Te (2.64 to 2.70 Å), 5.7 La–S (2.88 to 2.93 Å) and 2.8 La–Te (3.26 Å) bonds per nm², besides 5.7 La–Cu (3.47 to 3.55 Å) and 2.8 Cu–Cu (2.64 Å) contacts, for the two new faces together.", "The values leave out spin–orbit coupling, which takes the crystal's gap from 0.68 to 0.54 eV, and can move both band edges.", "Another cut of this face gives 0.58 J/m²."]}, "run_times": {"this_property": ["The learned potential PET-OMat, first guess at the structure, which DFT may not use (16 atoms): 11 s on 4 vCPUs (AMD EPYC).", "The learned potential PET-OMat, screening and relaxations of candidate slabs, 3 runs (at most 128 atoms): from 73 s (1 face) to 7.6 min (14 faces) on 16 vCPUs (AMD EPYC), summing to 10 min.", "r²SCAN relaxation in a fixed cell, 10 runs (cell with vacuum): from 36 s (32 atoms, 12 k-points, 5 steps) to 2.3 min (80 atoms, 9 k-points, 7 steps) on 16 vCPUs (AMD EPYC), summing to 9.4 min.", "r²SCAN single point, 16 runs: from 9 s (16 atoms, 100 k-points) to 66 s (80 atoms, 9 k-points, cell with vacuum) on 16 vCPUs (AMD EPYC), summing to 7.2 min.", "r²SCAN single point, 2 runs: 35 s (16 atoms, 72 k-points) and 41 s (32 atoms, 9 k-points, cell with vacuum) on 4 vCPUs (AMD EPYC).", "r²SCAN single point with band energies, 5 runs (cell with vacuum): from 58 s (48 atoms, 15 k-points, bands at 17 k-points) to 3.0 min (80 atoms, 9 k-points, bands at 14 k-points) on 16 vCPUs (AMD EPYC), summing to 8.3 min.", "r²SCAN single point with band energies, 2 runs (16 atoms, bands at 1 k-point): 26 s (48 k-points) and 26 s (54 k-points) on 4 vCPUs (AMD EPYC).", "HSE06 single point (16 atoms, 48 k-points): 30 s on 32 vCPUs (AMD EPYC).", "HSE06 single point (16 atoms, 48 k-points): 2.9 min on 32 vCPUs (AMD EPYC).", "HSE06 single point, 5 runs (cell with vacuum): from 76 s (32 atoms, 9 k-points) to 2.2 min (32 atoms, 6 k-points) on 16 vCPUs (AMD EPYC), summing to 9.3 min.", "Together these used 14 vCPU-hours.", "These runs were for 5 cuts of its faces together."]}}